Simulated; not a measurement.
{"formula": "Y3Ag2Al4", "space_group": "C2/m", "property": "electric field gradients and quadrupole couplings", "method": {"name": "r²SCAN", "program": "dft", "known_error": "In our tests on 74 crystals, 83 quadrupole couplings of various elements lay typically 10% from the measured ones, and within 25% four times in five, though small ones can be far off."}, "notes": ["The gradients are for atoms at rest. Vzz is the tensor's principal value of largest size. A coupling is the size of eQVzz/h, for the isotope's tabulated quadrupole moment Q (Stone, IAEA, INDC(NDS)-0833, 2021). A site's number counts its element's sites in the structure's order."], "caution": "Some of these results are doubtful; see the notes after them.", "values": {"sites": {"Y1": {"Vzz_1e21_V_per_m2": -3.61, "asymmetry": 0.16}, "Y2": {"Vzz_1e21_V_per_m2": -4.8, "asymmetry": 0.36}, "Ag": {"Vzz_1e21_V_per_m2": 13.2, "asymmetry": 0.16}, "Al1": {"Vzz_1e21_V_per_m2": 2.29, "asymmetry": 0.2, "Vzz_axis": "at 77° to its shortest bond (to Al)", "isotope": "27Al", "quadrupole_coupling_size_MHz": 8.13, "highest_NQR_line_MHz": 2.42}, "Al2": {"Vzz_1e21_V_per_m2": 2.14, "asymmetry": 0.53, "Vzz_axis": "at 88° to its shortest bond (to Ag)", "isotope": "27Al", "quadrupole_coupling_size_MHz": 7.6, "highest_NQR_line_MHz": 2.17}}}, "structure": {"cell": {"a": 10.717, "b": 4.582, "c": 8.639, "beta": 114.11}, "sites": [["Y", "2a", 0, 0, 0], ["Y", "4i", 0.3272, 0, 0.3431], ["Ag", "4i", 0.4003, 0, 0.7316], ["Al", "4i", 0.0299, 0, 0.3663], ["Al", "4i", 0.2628, 0, 0.9266]], "relaxed_in": "r²SCAN", "starting_structure": "a calculated one from the Alexandria database"}, "ground_state": {"method": "r²SCAN", "program": "dft", "energy_above_hull_meV_per_atom": 20, "magnetic_order": "none"}, "notes_on_the_results": {"notes": ["By Löwdin's projections, Al1's p orbital along the axis of Vzz holds 0.78 electrons, and the two across it 0.92 each on average; Al2's p orbital along the axis of Vzz holds 0.76 electrons, and the two across it 0.86 each on average. These counts move charge from anions to cations, so they compare only between sites with like neighbours, and to about 0.03 electron. In our tests an imbalance of under 0.2 electron followed the gradient poorly.", "At Y1, Y2 and Ag, a coarser mesh of k-points may change the gradient by up to a quarter, or by 0.04 × 10²¹ V/m² where it is small."]}, "run_times": {"this_property": ["r²SCAN single point with electric field gradients, 2 runs (9 atoms): 12 s (980 k-points) and 24 s (2,160 k-points) on 16 vCPUs (AMD EPYC).", "r²SCAN single point (9 atoms, 450 k-points): 11 s on 16 vCPUs (AMD EPYC).", "Together these used 13 vCPU-minutes."]}}